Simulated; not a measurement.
{"formula": "CaLaCuSeS2", "space_group": "Cmcm", "property": "band gap", "method": {"name": "HSE06, without phonons or spin–orbit coupling, but for the values that name the coupling", "program": "dft", "known_error": "In our tests on 80 compounds of Cu or Ag, HSE06 missed the measured gap by 0.35 eV on average, and was usually too narrow."}, "notes": ["Coordinates of k are in the reciprocal axes of the conventional cell."], "values": {"band_gap_eV": 2.17, "gap_type": "indirect, but nearly direct", "valence_top_at": "Γ", "conduction_bottom_at": "zone-boundary point k = (0, 1, 0)", "least_direct_gap_eV": 2.2, "least_direct_gap_at": "zone-boundary point k = (0, 1, 0)", "band_gap_with_spin_orbit_eV": 2.15}, "structure": {"cell": {"a": 3.995, "b": 12.838, "c": 11.2}, "sites": [["Ca", "4c", 0, 0.2326, 0.25], ["La", "4a", 0, 0, 0], ["Cu", "4c", 0, 0.5244, 0.25], ["Se", "4c", 0, 0.9072, 0.25], ["S", "8f", 0, 0.3611, 0.5911]], "relaxed_in": "r²SCAN", "starting_structure": "a calculated one from the Open Quantum Materials Database"}, "ground_state": {"method": "r²SCAN", "program": "dft", "energy_above_hull_meV_per_atom": 69, "band_gap_eV": 1.58, "magnetic_order": "none"}, "notes_on_the_results": {"notes": ["The gap with spin–orbit coupling is HSE06's, less the 0.02 eV that the coupling takes from the gap in r²SCAN on this structure."]}, "run_times": {"this_property": ["HSE06 single point (12 atoms, 48 k-points): 28 s on 16 vCPUs (AMD EPYC).", "r²SCAN+SOC single point with band energies (12 atoms, 40 k-points, with a search for the band edges over many further k-points): 20 s on 16 vCPUs (AMD EPYC).", "Together these used 13 vCPU-minutes.", "Of these, the runs added for a study of the band edges with spin–orbit coupling (methods run: r²SCAN+SOC) used 5.3 vCPU-minutes.", "A calculation may also rest on runs that weren't added for it."]}}